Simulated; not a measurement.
{"formula": "Mn4GaAl", "space_group": "P-1", "property": "vacancy", "of": {"defect": "Ga vacancy", "charge": 0}, "method": {"name": "r²SCAN supercell, relaxed in a fixed cell", "program": "dft", "known_error": "In 25 pure metals the vacancy's energy was 0.3 eV from the measured one on average and up to 1.1 eV off; no alloy or metallic compound was checked, and of magnetic compounds only two oxides, whose O vacancies were 0.3 and 0.9 eV too high."}, "notes": ["It is in an antiferromagnetic supercell of 60 atoms that repeats every 9.5 Å.", "In the compound the chemical potential of Ga is at most its element's, and wherever it is lower, the vacancy costs less by as much.", "The remaining notes are on the crystal's structure and ground state.", "r²SCAN can give a metal moments that are too large, or that the real one lacks, and can choose the wrong order.", "r²SCAN's large moments on Mn made several metals' volumes over 5% too large in our tests."], "caution": "Some of these results are doubtful; see the notes after them.", "values": {"formation_energy_with_its_atom_put_in_its_element_eV": 1.83, "the_same_with_no_atom_moved_eV": 1.99, "element_as": "α-Ga (space group Cmce)", "change_of_net_moment_muB": 1.0}, "structure": {"cell": {"a": 4.478, "b": 4.829, "c": 4.834, "alpha": 95.97, "beta": 105.21, "gamma": 117.47}, "sites": [["Mn", "2i", 0.1708, 0.8394, 0.5019], ["Mn", "2i", 0.3268, 0.6617, 0.9913], ["Ga", "1a", 0, 0, 0], ["Al", "1h", 0.5, 0.5, 0.5]], "relaxed_in": "r²SCAN", "starting_structure": "a calculated one from the Alexandria database"}, "ground_state": {"method": "r²SCAN", "program": "dft", "energy_above_hull_meV_per_atom": 33, "magnetic_order": "antiferromagnetic"}, "notes_on_the_results": {"notes": ["Relaxing moves the nearest atoms: 10 Mn by between 0.10 Å inwards and 0.07 Å outwards; 2 Al by 0.18 Å inwards.", "A learned potential (PET-OMat) finds the crystal itself ready to distort, which may be its own error, so DFT started from the undistorted crystal. Other minima weren't looked for, and one may be lower.", "The remaining notes are on the crystal's structure and ground state.", "The crystal's relaxation began in space group Cmmm with 6 atoms in the primitive cell, and didn't keep that symmetry."]}, "run_times": {"this_property": ["The learned potential PET-OMat, relaxations of a supercell with a vacancy (59 atoms, 1 defect position): 64 s on 16 vCPUs (AMD EPYC).", "r²SCAN relaxation in a fixed cell, 2 runs (3×3×3 k-mesh, spin-polarised): 77 s (60 atoms, 4 steps) and 93 s (59 atoms, 5 steps) on 16 vCPUs (AMD EPYC).", "r²SCAN single point, 4 runs (spin-polarised): from 10 s (12 atoms, 135 k-points) to 4.7 min (59 atoms, 180 k-points) on 16 vCPUs (AMD EPYC), summing to 6.3 min.", "Together these used 2.7 vCPU-hours.", "Its runs, timed or not, include those on the perfect crystal, but not any shared ones behind its element's energy."]}}